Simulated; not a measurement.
{"formula": "Y3Mg7Ru", "space_group": "P6_3/mmc", "property": "vacancy", "of": {"defect": "Y vacancy", "charge": 0}, "method": {"name": "r²SCAN supercell, relaxed in a fixed cell", "program": "dft", "known_error": "In 25 pure metals the vacancy's energy was 0.3 eV from the measured one on average and up to 1.1 eV off; no alloy or metallic compound was checked, and of magnetic compounds only two oxides, whose O vacancies were 0.3 and 0.9 eV too high."}, "values": {"formation_energy_with_its_atom_put_in_its_element_eV": null, "element_as": null, "change_of_net_moment_muB": null}, "structure": {"cell": {"a": 10.2, "c": 6.056}, "sites": [["Y", "6h", 0.1294, 0.2588, 0.25], ["Mg", "2c", "1/3", "2/3", 0.25], ["Mg", "6g", 0.5, 0, 0], ["Mg", "6h", 0.7736, 0.5472, 0.25], ["Ru", "2a", 0, 0, 0]], "relaxed_in": "r²SCAN", "starting_structure": "a calculated one from the Materials Cloud three-dimensional crystals database, as copied in the data set Massive Atomic Diversity"}, "ground_state": {"method": "r²SCAN", "program": "dft", "energy_above_hull_meV_per_atom": 0, "magnetic_order": "none"}, "notes_on_the_results": {"notes": ["Its energy isn't settled. Of the 48 atoms over 5.1 Å away, it moves 1 by more than the 0.5 Å that is allowed. The largest such move is Mg's 2.05 Å, so the supercell may be too small for it, or the crystal unstable. In a supercell of 66 atoms that repeats every 10.2 Å, the calculation gave 1.66 eV for the vacancy, against hcp Y (space group P6_3/mmc, ferromagnetic in r²SCAN, unlike the real metal; the moments lower that metal by about 40 meV per Y atom). A lone vacancy's energy in this crystal may be very different, so nothing here counts as a value. A learned potential (PET-OMat) gave DFT its first guess."]}, "run_times": {"this_property": ["The learned potential PET-OMat, relaxations of a supercell with a vacancy (65 atoms, 1 defect position): 46 s on 16 vCPUs (AMD EPYC).", "r²SCAN relaxation in a fixed cell, 4 runs (18 k-points): from 51 s (65 atoms, 5 steps) to 2.7 min (65 atoms, 15 steps) on 16 vCPUs (AMD EPYC), summing to 6.8 min.", "r²SCAN single point, 9 runs: from 27 s (22 atoms, 432 k-points) to 2.1 min (65 atoms, 144 k-points) on 16 vCPUs (AMD EPYC), summing to 12 min.", "r²SCAN single point (22 atoms, 54 k-points): 17 s on 4 vCPUs (AMD EPYC).", "Together these used 5.3 vCPU-hours.", "Its runs, timed or not, include those on the perfect crystal, but not any shared ones behind its element's energy."]}}